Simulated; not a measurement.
{"formula": "Pd14AgBi", "space_group": "P4/mmm", "property": "plasma frequency and Fermi velocity", "method": {"name": "r²SCAN", "program": "The DFT code and BoltzTraP2 26.3.1", "known_error": "In our tests on 28 metals, its plasma frequencies missed the measured ones by 13% in the median and were mostly too high, most of all in the magnets Fe and FeSn, at 1.7 and 2.6 times the measured."}, "notes": ["The sums over the Fermi surface are at 300 K, without spin–orbit coupling. The plasma frequency is Drude's, unscreened. All electrons are taken to have one mean free path λ, which isn't calculated. Correlations that make electrons heavier are left out."], "caution": "Some of these results are doubtful; see the notes after them.", "values": {"plasma_frequency_eV": 3.52, "rms_fermi_velocity_1e5_m_per_s": 2.5, "resistivity_times_mean_free_path_1e-16_ohm_m2": 11.4, "lowest_plasma_frequency_eV": 3.24, "highest_plasma_frequency_eV": 3.66, "resistivity_times_mean_free_path_along_best_axis_1e-16_ohm_m2": 10.8, "resistivity_times_mean_free_path_along_worst_axis_1e-16_ohm_m2": 12.9}, "structure": {"cell": {"a": 5.609, "c": 7.916}, "sites": [["Pd", "1a", 0, 0, 0], ["Pd", "1c", 0.5, 0.5, 0], ["Pd", "2e", 0, 0.5, 0.5], ["Pd", "2f", 0, 0.5, 0], ["Pd", "8r", 0.2485, 0.2485, 0.2447], ["Ag", "1b", 0, 0, 0.5], ["Bi", "1d", 0.5, 0.5, 0.5]], "relaxed_in": "r²SCAN", "starting_structure": "a calculated one from the Alexandria database"}, "ground_state": {"method": "r²SCAN", "program": "dft", "energy_above_hull_meV_per_atom": 9, "magnetic_order": "none"}, "notes_on_the_results": {"notes": ["The plasma frequency is 3.66 eV in the ab plane and 3.24 along c, with a root mean square of 3.52. On their own k-mesh, these sums have 1.18 states per eV and atom at the Fermi level.", "The resistivity times λ is 10.8 × 10⁻¹⁶ Ω m² in the ab plane and 12.9 along c, with a harmonic mean of 11.4.", "A check of the slopes at some points suggests that the interpolation makes the plasma frequency about 4% too low."]}, "run_times": {"this_property": ["r²SCAN single point with band energies, 40 runs (16 atoms, 245 k-points): from 20 s (bands at 40 k-points) to 2.6 min (bands at 320 k-points) on 16 vCPUs, summing to 39 min.", "BoltzTraP2, band interpolation and Boltzmann transport, 5 runs (16 atoms, 19 bands): from 4 s (40 irreducible k-points) to 19 s (1,326 irreducible k-points) on 4 vCPUs (AMD EPYC), summing to 41 s.", "BoltzTraP2, band interpolation and Boltzmann transport, 2 runs (16 atoms, 19 bands): 1.7 min (3,600 irreducible k-points) and 8.9 min (9,900 irreducible k-points) on 32 vCPUs (AMD EPYC).", "Together these used 16 vCPU-hours."]}}